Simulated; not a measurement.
{"title": "The residual resistivity of Al3Sc (L12) with Pd on sites of Al, 12.0 for each 100 of all its sites, which is 16% of its Al sites", "composition, at.%": {"Sc": 25.0, "Al": 63.0, "Pd": 12.0}, "the perfect crystal": "Al3Sc (L12), Pm-3m (221)", "series": ["The residual resistivity of Al3Sc (L12) with Pd on sites of Al", "The residual resistivity of Al3Sc (L12) with defects, about 12 for each 100 of all the crystal's sites", "The residual resistivity of aluminides with Pd on sites of Al, about 12 for each 100 of all the crystal's sites"], "method": "The Kubo–Greenwood formula, summed by our own script on the levels and velocities of plane-wave PAW DFT in VASP 6.6.1, in r²SCAN, PBEsol and LDA, all on structures that PBEsol relaxed at 400 eV on 2×2×2 k-points. Each method has one self-consistent run on each cell, on 8 other inequivalent k-points, at 400 eV, with a Gaussian smearing of 0.1 eV and the PBE PAW datasets Al, Sc_sv and Pd. These cells have no spin, since PBEsol, begun with parallel moments, had kept none over 0.15 μB by the end of its relaxation, though its iterations can lose weak ones. A periodic cell conducts perfectly by itself, so each one's conductivity, as a mean over directions, was summed with an added scattering rate η of 0.1 to 0.5 eV (a Lorentzian's half width), and fitted to 1/(ρ + aη) + cη. The result is the cells' mean ρ, and the extrapolation is our own. The atoms are at rest, so it leaves out phonons, as well as grain boundaries, surfaces, spin–orbit coupling and localisation beyond the cell.", "structures found by": "Three supercells of different shapes each had 52 Sc and 156 Al sites. In each, 25 random Al atoms were replaced by Pd. Each cell was shaken and relaxed on the learned potential PET-MAD, and PBEsol then relaxed its atoms and its cell. The disorder is frozen in, and wasn't annealed. We didn't calculate whether the crystal would hold so much, or would hold it in this form, so a real film may instead have other defects, clusters or a second phase.", "our tests": "We compared about 680 of our results with about 3 defects for each 100 sites, in PBEsol, with the dilute limit by another method and program, which they needn't match exactly. In hosts with ample carriers, about 530 defects with no spin gave a median of 0.99 times that limit, with four fifths between 0.78 and 1.22 times, and all between 0.3 and 2.5. Another 70 weak scatterers, whose limit is under 5 µΩ·cm, gave 0.8 to 2.3 times, and 34 that were run with spin 0.2 to 1.9. In semimetals and other hosts with few carriers, 46 gave 0.1 to 3.3 times. That leaves out the cases that we call unresolved and ten whose guests lay in another place, and no larger amount was compared. The functionals share these errors, so their spread is no bound on them.", "lab check": "This method narrowly passed its lab check on crystals. r²SCAN (or PBEsol, for three with moments) was off by a factor of 1.32 on average, where our limit for passing is 1.35, against the measured residual resistivities of 21 crystals with 2 to 26% of vacancies or solutes. It gave 0.6 to 1.3 times the measured value, but 3.5 times for one nitride whose perfect crystal is unstable. It put in the right order all ten pairs that differ only in amount, and whose measured values differ by over 20%. None had interstitials or exchanged atoms, and none was of NiAl, TiN, Ru, Mo, Rh or Ir.", "results": {"r²SCAN": {"the residual resistivity, in µΩ·cm": 94.8, "the same from each cell alone, µΩ·cm": [100, 91.7, 92.5], "the same from η of 0.2 to 0.6 eV, µΩ·cm": 96.6, "the same for the perfect crystal, which should give zero, µΩ·cm": 0.2, "states at the Fermi level, per eV and atom": 0.39, "the perfect crystal's states there": 0.29}, "PBEsol": {"the residual resistivity, in µΩ·cm": 93.6, "the same from each cell alone, µΩ·cm": [99.0, 90.2, 91.5], "the same from η of 0.2 to 0.6 eV, µΩ·cm": 95.4, "the same for the perfect crystal, which should give zero, µΩ·cm": 0.3, "states at the Fermi level, per eV and atom": 0.43, "the perfect crystal's states there": 0.31}, "LDA": {"the residual resistivity, in µΩ·cm": 93.9, "the same from each cell alone, µΩ·cm": [99.5, 90.3, 91.7], "the same from η of 0.2 to 0.6 eV, µΩ·cm": 95.6, "the same for the perfect crystal, which should give zero, µΩ·cm": 0.3, "states at the Fermi level, per eV and atom": 0.44, "the perfect crystal's states there": 0.31}}, "the methods' range, as % of their mean": 1, "the resistivity over the number of defects for each 100 of all the sites, µΩ·cm": {"r²SCAN": 7.9, "PBEsol": 7.8, "LDA": 7.8}, "each element's rough share of the states at the Fermi level within the atoms' spheres, in r²SCAN, %": {"Sc": 54, "Al": 19, "Pd": 26}, "the relaxed cells, in PBEsol": {"density, g/cm³": 4.08, "the perfect crystal's density, g/cm³": 3.09, "swelling over the perfect crystal with as many sites, % by volume (unsure by 0.5 points or more)": -1.5, "the largest principal strain of any cell against the perfect crystal, at equal volumes, % (unsure by up to 2 points)": 0.2, "rms move of the atoms from their sites, Å": 0.09, "shortest and typical distance from an atom of the first element to the nearest of the second, Å": {"Pd–Pd": [2.85, 2.98], "Pd–Sc": [2.74, 2.86], "Pd–Al": [2.65, 2.73], "Sc–Sc": [3.85, 3.97], "Sc–Al": [2.78, 2.83], "Al–Al": [2.72, 2.8]}}, "the first cell": {"vectors, Å": [[0.001, 8.099, -12.189], [-0.005, 12.151, 8.128], [16.227, -0.004, -0.004]], "atoms, Å": [["Al", 16.16, 10.11, -10.09], ["Al", 2.03, 8.04, -10.12], ["Al", 2.03, 1.98, -0.04], ["Al", 0.05, 6.08, -1.97], ["Al", 2.09, 4.21, -1.96], ["Al", 2.09, 6.05, -4.02], ["Al", 0.08, 6.13, 2.01], ["Al", 2.01, 4.08, 1.97], ["Al", 16.21, 10.11, -6.11], ["Al", 2.08, 8.25, -6.08], ["Al", 2.08, 10.13, -8.1], ["Al", 2.03, 8.14, -2.07], ["Al", 16.16, 10.04, 2.1], ["Al", 1.97, 10.11, 0.01], ["Al", 0.06, 10.2, 6.1], ["Al", 2.03, 16.19, -6.08], ["Al", 2.01, 10.12, 4.05], ["Al", 16.2, 14.17, -6.08], ["Al", 2.08, 12.01, -6.06], ["Al", 2.03, 6.13, 4.04], ["Al", 1.92, 12.06, -2.05], ["Al", 1.99, 14.15, -3.96], ["Al", 0.08, 14.24, 2.04], ["Al", 2.0, 12.13, 2.04], ["Al", 1.98, 14.2, -0.06], ["Al", 0.06, 1.97, -2.02], ["Al", 2.03, 14.2, 4.07], ["Al", 16.21, 18.22, -2.03], ["Al", 1.99, 16.2, -1.99], ["Al", 2.01, 18.3, -4.11], ["Al", 0.25, 6.03, -6.12], ["Al", 4.05, 10.12, -10.15], ["Al", 6.11, 8.06, -10.16], ["Al", 6.1, 2.02, -0.04], ["Al", 6.04, 4.09, -2.04], ["Al", 6.02, 6.09, -4.05], ["Al", 3.86, 6.15, 1.96], ["Al", 6.07, 4.08, 2.03], ["Al", 6.01, 6.08, -0.06], ["Al", 6.06, 8.12, -6.1], ["Al", 6.03, 10.15, -8.03], ["Al", 4.03, 10.17, -2.06], ["Al", 6.02, 8.07, -2.05], ["Al", 6.05, 10.16, -4.09], ["Al", 3.96, 10.07, 2.02], ["Al", 6.03, 8.07, 1.99], ["Al", 6.05, 10.19, -0.1], ["Al", 3.98, 10.18, 6.09], ["Al", 6.13, 16.03, -6.03], ["Al", 6.05, 10.11, 4.07], ["Al", 4.06, 14.16, -6.04], ["Al", 6.09, 12.23, -6.08], ["Al", 6.12, 14.16, -8.1], ["Al", 4.19, 14.1, -2.08], ["Al", 3.97, 14.2, 2.0], ["Al", 6.06, 12.14, 2.01], ["Al", 6.08, 14.08, -0.05], ["Al", 3.97, 1.97, -2.03], ["Al", 6.08, 12.15, 6.09], ["Al", 6.08, 14.18, 4.06], ["Al", 4.0, 18.19, -2.0], ["Al", 6.11, 16.12, -2.11], ["Al", 6.11, 18.17, -4.09], ["Al", 3.83, 6.01, -6.18], ["Al", 6.07, 16.2, 2.01], ["Al", 6.1, 6.05, -8.12], ["Al", 8.12, 10.11, -10.18], ["Al", 10.14, 8.02, -10.13], ["Al", 10.14, 2.02, 0.01], ["Al", 8.12, 6.08, -2.04], ["Al", 10.15, 4.0, -2.1], ["Al", 10.14, 6.14, -4.09], ["Al", 8.12, 6.09, 2.02], ["Al", 10.15, 4.07, 2.04], ["Al", 10.14, 6.08, -0.01], ["Al", 8.17, 10.09, -6.1], ["Al", 10.15, 10.08, -8.07], ["Al", 8.07, 10.2, -2.04], ["Al", 10.13, 8.13, -2.05], ["Al", 10.15, 10.11, -4.15], ["Al", 8.09, 10.13, 2.01], ["Al", 10.18, 8.17, 2.04], ["Al", 10.17, 10.15, 0.04], ["Al", 8.14, 10.06, 6.08], ["Al", 10.16, 10.08, 4.17], ["Al", 10.09, 12.31, -6.06], ["Al", 10.09, 14.28, -8.02], ["Al", 8.0, 14.1, -2.07], ["Al", 10.2, 12.32, -2.09], ["Al", 8.2, 14.16, 2.1], ["Al", 10.18, 12.12, 2.1], ["Al", 10.19, 14.17, -0.03], ["Al", 8.19, 2.02, -2.11], ["Al", 10.16, 12.16, 6.04], ["Al", 8.21, 18.16, -2.01], ["Al", 10.18, 16.11, -2.0], ["Al", 10.18, 18.2, -4.22], ["Al", 8.32, 6.14, -6.18], ["Al", 10.14, 16.16, 2.05], ["Al", 12.22, 10.13, -10.09], ["Al", 14.19, 8.07, -10.14], ["Al", 14.17, 1.99, -0.03], ["Al", 12.18, 6.08, -2.03], ["Al", 14.19, 4.05, -2.02], ["Al", 14.22, 6.09, -4.09], ["Al", 12.21, 6.13, 2.04], ["Al", 14.2, 3.99, 2.11], ["Al", 14.21, 6.1, 0.08], ["Al", 12.17, 10.09, -6.14], ["Al", 14.2, 8.16, -6.13], ["Al", 12.16, 10.16, -2.03], ["Al", 14.25, 8.15, -2.01], ["Al", 14.26, 10.12, -3.99], ["Al", 14.18, 10.08, 0.09], ["Al", 14.16, 16.51, -6.02], ["Al", 12.1, 14.24, -6.09], ["Al", 14.19, 12.06, -6.17], ["Al", 14.2, 6.09, 4.01], ["Al", 14.26, 12.16, -2.02], ["Al", 14.2, 14.18, -3.94], ["Al", 12.13, 14.17, 2.09], ["Al", 14.15, 12.01, 2.07], ["Al", 14.21, 14.17, -0.13], ["Al", 12.13, 2.01, -2.08], ["Al", 14.15, 11.88, 6.15], ["Al", 14.2, 14.16, 4.09], ["Al", 12.15, 18.2, -2.04], ["Al", 14.2, 16.18, -2.07], ["Al", 12.0, 6.14, -6.13], ["Al", 14.23, 4.06, -6.08], ["Al", 14.21, 6.08, -8.07], ["Sc", 16.21, 8.12, -12.14], ["Sc", 16.22, 4.06, -4.0], ["Sc", 16.17, 3.99, 0.01], ["Sc", 0.02, 8.09, -8.11], ["Sc", 0.02, 8.07, -4.09], ["Sc", 0.04, 8.1, 0.0], ["Sc", 16.2, 8.09, 4.14], ["Sc", 0.06, 12.19, -8.11], ["Sc", 16.2, 12.14, -4.12], ["Sc", 16.2, 12.13, 0.09], ["Sc", 0.01, 12.19, 4.04], ["Sc", 0.04, 16.22, -4.08], ["Sc", 16.19, 16.21, 0.0], ["Sc", 4.1, 8.08, -12.14], ["Sc", 4.08, 4.02, -4.07], ["Sc", 4.08, 4.0, 0.02], ["Sc", 4.09, 8.08, -8.16], ["Sc", 4.04, 8.12, -4.09], ["Sc", 4.01, 8.13, -0.04], ["Sc", 4.09, 8.09, 4.12], ["Sc", 4.04, 12.22, -8.18], ["Sc", 4.04, 12.14, -4.06], ["Sc", 3.97, 12.14, 0.02], ["Sc", 4.06, 12.15, 4.02], ["Sc", 4.0, 16.24, -4.05], ["Sc", 4.1, 16.14, -0.06], ["Sc", 8.13, 12.13, 8.11], ["Sc", 8.07, 4.11, -4.09], ["Sc", 8.12, 4.05, -0.02], ["Sc", 8.07, 8.13, -8.16], ["Sc", 8.06, 8.11, -4.04], ["Sc", 8.1, 8.12, -0.01], ["Sc", 8.04, 8.14, 3.99], ["Sc", 8.12, 12.11, -8.17], ["Sc", 8.09, 12.18, -4.1], ["Sc", 8.18, 12.16, 0.04], ["Sc", 8.07, 12.09, 4.06], ["Sc", 8.22, 16.11, -4.11], ["Sc", 8.09, 16.12, 0.01], ["Sc", 12.14, 8.13, -12.15], ["Sc", 12.21, 4.1, -4.08], ["Sc", 12.17, 4.04, 0.01], ["Sc", 12.17, 8.07, -8.15], ["Sc", 12.22, 8.12, -4.02], ["Sc", 12.15, 8.09, -0.04], ["Sc", 12.27, 8.2, 4.03], ["Sc", 12.11, 12.21, -8.11], ["Sc", 12.23, 12.13, -4.1], ["Sc", 12.18, 12.16, 0.01], ["Sc", 12.21, 12.09, 4.08], ["Sc", 12.11, 16.17, -4.07], ["Sc", 12.21, 16.2, 0.05], ["Pd", 1.98, 6.05, 0.0], ["Pd", 16.18, 10.13, -1.99], ["Pd", 2.03, 10.14, -4.04], ["Pd", 1.98, 8.16, 2.09], ["Pd", 0.02, 14.17, -2.02], ["Pd", 2.02, 12.16, 6.1], ["Pd", 2.03, 16.15, 2.05], ["Pd", 2.03, 6.08, -8.2], ["Pd", 4.1, 6.09, -2.06], ["Pd", 4.11, 10.12, -6.12], ["Pd", 6.08, 12.08, -2.03], ["Pd", 6.04, 14.17, -4.07], ["Pd", 10.16, 8.16, -6.08], ["Pd", 10.15, 16.2, -6.19], ["Pd", 8.08, 14.15, -6.19], ["Pd", 10.14, 14.13, -4.05], ["Pd", 10.17, 14.15, 4.08], ["Pd", 10.15, 6.04, -8.2], ["Pd", 14.19, 10.1, -8.12], ["Pd", 12.09, 10.13, 2.03], ["Pd", 14.25, 8.02, 1.99], ["Pd", 12.12, 10.16, 6.11], ["Pd", 14.28, 10.15, 4.09], ["Pd", 12.2, 14.22, -1.99], ["Pd", 14.17, 18.2, -3.94]]}, "run_times": ["relaxations with the learned potential PET-MAD, and not DFT, 4 runs (208 atoms): 47 to 49 s each on 4 vCPUs (AMD EPYC).", "PBEsol test for moments, in VASP, 3 runs (208 atoms): 1,419 to 2,258 s each on 32 vCPUs (AMD EPYC, Intel Xeon).", "PBEsol relaxation, in VASP, 4 runs (208 atoms): 578 to 2,360 s each on 32 vCPUs (AMD EPYC, Intel Xeon).", "r²SCAN single point with optical matrix elements, in VASP, 6 runs (208 atoms): 1,644 to 3,461 s each on 32 vCPUs (AMD EPYC, Intel Xeon).", "PBEsol single point with optical matrix elements, in VASP, 6 runs (208 atoms): 1,026 to 2,759 s each on 32 vCPUs (AMD EPYC, Intel Xeon).", "LDA single point with optical matrix elements, in VASP, 6 runs (208 atoms): 1,323 to 2,370 s each on 32 vCPUs (AMD EPYC, Intel Xeon)."]}